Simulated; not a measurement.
{"formula": "Ti2O(PO4)2·H2O", "space_group": "P2_1", "property": "relaxed structure and formation energy", "method": {"name": "r²SCAN", "program": "dft", "known_error": "On oxides and halides in our tests, it missed measured formation enthalpies by 0.07 eV per atom and volumes by 1% on average. Its competing phases and elements may have used any of our builds. Put on one zero, their energies agreed within 0.13 meV per atom in nine of ten, but about one magnetic run in fifty ended in another state."}, "notes": ["A learned potential took the relaxation's first steps, and DFT finished it. No distortion of lower symmetry was looked for, except any that an order of spins or orbitals brings, so the crystal may be unstable against one.", "The hull is built from a list of measured and predicted phases of these elements, in the same method. Most of those were relaxed by a learned potential and then loosely by DFT, which in a few left the potential's cell as it was.", "In our tests the cohesive energies of 22 transition metals missed by 0.4 eV per atom on average, and a compound carries its elements' errors in proportion.", "A label such as Ti1 counts that element's sites, in the structure's order.", "In a wide-gap oxide of Ti, V, Nb, Ta, Mo or W, the gap in r²SCAN is typically 0 to 15% below the measured edge of absorption, by our tests."], "structure": {"cell": {"a": 7.39, "b": 7.045, "c": 7.425, "beta": 117.2}, "sites": [["Ti", "2a", 0.219, 0, 0.4739], ["Ti", "2a", 0.2192, 0.4976, 0.9712], ["H", "2a", 0.4317, 0.7128, 0.314], ["H", "2a", 0.4472, 0.2354, 0.8035], ["P", "2a", 0.0012, 0.8892, 0.7511], ["P", "2a", 0.5, 0.132, 0.2507], ["O", "2a", 0.0002, 0.4223, 0.7483], ["O", "2a", 0.0968, 0.5148, 0.1496], ["O", "2a", 0.0995, 0.0171, 0.6539], ["O", "2a", 0.164, 0.265, 0.4114], ["O", "2a", 0.1666, 0.7632, 0.9111], ["O", "2a", 0.3383, 0.2572, 0.0875], ["O", "2a", 0.3369, 0.7571, 0.587], ["O", "2a", 0.406, 0.0041, 0.3528], ["O", "2a", 0.4074, 0.4998, 0.8498], ["O", "2a", 0.4979, 0.6363, 0.2511]], "relaxed_in": "r²SCAN", "before_relaxation": {"source": "a calculated one from the Materials Project", "space_group": "P2_1", "cell": {"a": 7.485, "b": 7.164, "c": 7.486, "beta": 116.84}, "sites": [["Ti", "2a", 0.2182, 0, 0.4727], ["Ti", "2a", 0.2193, 0.4981, 0.9703], ["H", "2a", 0.4265, 0.6993, 0.3231], ["H", "2a", 0.4553, 0.2463, 0.795], ["P", "2a", 0.0007, 0.8856, 0.7509], ["P", "2a", 0.4987, 0.1363, 0.2502], ["O", "2a", 0.0009, 0.424, 0.7486], ["O", "2a", 0.0973, 0.5106, 0.1504], ["O", "2a", 0.0991, 0.0118, 0.6534], ["O", "2a", 0.1618, 0.2621, 0.4115], ["O", "2a", 0.1638, 0.7605, 0.9109], ["O", "2a", 0.341, 0.2611, 0.0863], ["O", "2a", 0.3415, 0.7599, 0.5855], ["O", "2a", 0.402, 0.0095, 0.3492], ["O", "2a", 0.4069, 0.5038, 0.8474], ["O", "2a", 0.4959, 0.638, 0.2539]]}}, "values": {"formation_energy_eV_per_atom": -2.529, "energy_above_hull_meV_per_atom": 0, "cohesive_energy_eV_per_atom": 5.61, "band_gap_eV": 3.41, "gap_is_direct": false, "least_direct_gap_eV": 3.44, "density_g_per_cm3": 3.09, "volume_Å3_per_atom": 10.74, "magnetic_order": "none", "dimensions_of_bonding": 3, "is_polar": true, "nearest_neighbours_Å": {"H–O": 0.98, "P–O": 1.53, "Ti–O": 1.79}, "neighbours": {"Ti1 and Ti2": "6 O (5 at 1.79 to 1.97 and 1 at 2.36 to 2.37 Å) [TiO₆ octahedron, uneven bonds, angles 79 to 101°]", "H1": "1 O at 0.98 Å, facing 1 O at 2.09 Å (O–H···O 135°)", "H2": "1 O at 0.98 Å, facing 1 O at 1.94 Å (O–H···O 152°)", "P1 and P2": "4 O at 1.53 to 1.54 Å", "O1": "2 Ti at 1.79 Å (145° apart)", "O2, O3, O4, O5, O6, O7, O8 and O9": "1 P at 1.53 to 1.54 Å and 1 Ti at 1.91 to 1.97 Å (P–O–Ti 138 to 153°)", "O10": "2 H at 0.98 Å (101° apart) and 2 Ti at 2.36 and 2.37 Å (Ti–O–Ti 132°)"}, "shortest_distances_of_other_pairs_Å": {"Ti–Ti": 3.41}, "lowest_mixture_of_other_formulas": [{"formula": "Ti2O(PO4)2·2H2O", "space_group": "P-1", "share_of_atoms": 0.594, "formation_energy_eV_per_atom": -2.295, "structure_is_from": "the Materials Project"}, {"formula": "Ti2O(PO4)2", "space_group": "C2/m", "share_of_atoms": 0.406, "formation_energy_eV_per_atom": -2.845, "structure_is_by_analogy": true}], "energy_above_that_mixture_meV_per_atom": -11}, "measured": ["Measured: density 3.1 g/cm³.", "Measured: density 3.13 g/cm³ (X-ray density)."], "notes_on_the_results": {"notes": ["Through its 6 O, each Ti shares corners with 2 Ti (Ti–O–Ti 132 to 145°) and 4 P. Through its 4 O, each P shares corners with 4 Ti.", "The formation energy is relative to ω-Ti (lower in r²SCAN than its usual form), H₂ molecules, black P (measured enthalpies usually start from red P or else from white P, which lies higher) and O₂ molecules.", "Another structure of this formula, one from the Materials Project in space group P-1, lies 18 meV per atom above the crystal.", "The relaxed crystal is itself among the listed phases, one from the Materials Project, and the Materials Project or the COD lists a sample in its space group.", "No moments survive from a start with parallel spins.", "The band gap is indirect, from the zone-boundary point k = (0.5, 0.5, −0.5) to the zone-boundary point k = (0, 0, 0.5). The least direct gap lies at the zone-boundary point k = (0.5, 0.5, −0.5). Here k is in the reciprocal axes of the conventional cell."]}, "run_times": {"relaxation_and_ground_state": ["The learned potential PET-MAD, first guess at the structure, which DFT may not use (32 atoms): 15 s on 4 vCPUs (AMD EPYC).", "r²SCAN single point (32 atoms, 36 k-points, spin-polarised): 20 s on 16 vCPUs (Intel Xeon).", "r²SCAN relaxation, 3 runs (32 atoms): from 19 s (36 k-points, 7 steps) to 24 s (120 k-points, 2 steps) on 16 vCPUs (Intel Xeon), summing to 67 s.", "r²SCAN single point with band energies, 2 runs (32 atoms, 36 k-points): 30 s (bands at 33 k-points) and 38 s (bands at 76 k-points) on 16 vCPUs (Intel Xeon).", "Together these used 42 vCPU-minutes."]}}